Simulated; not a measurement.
{"formula": "KMgPO4", "space_group": "P2_1/c", "property": "relaxed structure and formation energy", "method": {"name": "r²SCAN", "program": "dft", "known_error": "On oxides and halides in our tests, it missed measured formation enthalpies by 0.07 eV per atom and volumes by 1% on average. Its competing phases and elements may have used any of our builds. Put on one zero, their energies agreed within 0.13 meV per atom in nine of ten, but about one magnetic run in fifty ended in another state."}, "notes": ["A learned potential took the relaxation's first steps, and DFT finished it. No distortion of lower symmetry was looked for, except any that an order of spins or orbitals brings, so the crystal may be unstable against one.", "The hull is built from a list of measured and predicted phases of these elements, in the same method. Most of those were relaxed by a learned potential and then loosely by DFT, which in a few left the potential's cell as it was.", "A label such as K1 counts that element's sites, in the structure's order.", "The formation energy is relative to bcc K, hcp Mg, black P (measured enthalpies usually start from red P or else from white P, which lies higher) and O₂ molecules.", "Our list of phases has no other structure of this formula, so none was compared.", "The gap in r²SCAN is typically 20 to 30% too narrow, by our tests."], "values": {"formation_energy_eV_per_atom": -2.721, "energy_above_hull_meV_per_atom": 0, "cohesive_energy_eV_per_atom": 5.19, "band_gap_eV": 5.38, "gap_is_direct": false, "least_direct_gap_eV": 5.43, "density_g_per_cm3": 2.55, "volume_Å3_per_atom": 14.75, "magnetic_order": "none", "dimensions_of_bonding": 3, "is_polar": false, "nearest_neighbours_Å": {"P–O": 1.53, "Mg–O": 1.92, "K–O": 2.62}, "neighbours": {"K1": "8 O at 2.72 to 3.25 Å [2 more O at 3.71 to 3.76 Å]", "K2": "9 O (6 at 2.62 to 3.03 and 3 at 3.53 to 3.68 Å) [1 more O at 3.81 Å]", "Mg1": "5 O at 1.94 to 2.15 Å [MgO₅ trigonal bipyramid]", "Mg2": "4 O at 1.92 to 1.96 Å [MgO₄ tetrahedron, angles 100 to 119°]", "P1 and P2": "4 O at 1.53 to 1.57 Å", "O1": "1 P at 1.57 Å, 2 Mg at 2.02 and 2.08 Å and 1 K at 3.07 Å", "O2 and O8": "1 P at 1.54 Å, 1 Mg at 1.92 to 1.93 Å and 2 K (1 at 2.74 to 2.82 and 1 at 3.25 to 3.53 Å)", "O3, O4, O5 and O6": "1 P at 1.53 to 1.55 Å, 1 Mg at 1.94 to 1.96 Å and 2 K at 2.72 to 3.03 Å", "O7": "1 P at 1.53 Å, 1 Mg at 2.15 Å and 2 K at 2.62 and 2.67 Å"}, "shortest_distances_of_other_pairs_Å": {"K–P": 3.43, "K–Mg": 3.54, "Mg–Mg": 3.74}, "lowest_mixture_of_other_formulas": [{"formula": "KMg4(PO4)3", "space_group": "Pnnm", "share_of_atoms": 0.714, "formation_energy_eV_per_atom": -2.818, "structure_is_from": "the Materials Project"}, {"formula": "K3PO4", "space_group": "Pnma", "share_of_atoms": 0.286, "formation_energy_eV_per_atom": -2.393, "structure_is_from": "the Materials Project"}], "energy_above_that_mixture_meV_per_atom": -25}, "structure": {"cell": {"a": 8.529, "b": 5.085, "c": 19.059, "beta": 91.8}, "sites": [["K", "4e", 0.0052, 0.2127, 0.0932], ["K", "4e", 0.4776, 0.7224, 0.3396], ["Mg", "4e", 0.1574, 0.225, 0.7672], ["Mg", "4e", 0.3177, 0.7248, 0.5288], ["P", "4e", 0.2041, 0.7039, 0.1873], ["P", "4e", 0.2968, 0.2463, 0.4353], ["O", "4e", 0.0484, 0.5925, 0.2173], ["O", "4e", 0.1971, 0.6618, 0.1074], ["O", "4e", 0.22, 0.174, 0.8647], ["O", "4e", 0.2187, 0.0999, 0.9948], ["O", "4e", 0.2251, 0.5025, 0.7032], ["O", "4e", 0.2786, 0.5517, 0.9472], ["O", "4e", 0.3294, 0.5348, 0.225], ["O", "4e", 0.4721, 0.1822, 0.9346]], "relaxed_in": "r²SCAN", "before_relaxation": {"source": "a calculated one from the Materials Project", "space_group": "P2_1/c", "cell": {"a": 8.665, "b": 5.147, "c": 19.263, "beta": 91.7}, "sites": [["K", "4e", 0.0044, 0.2246, 0.0932], ["K", "4e", 0.4817, 0.7344, 0.3404], ["Mg", "4e", 0.1561, 0.2245, 0.7689], ["Mg", "4e", 0.3219, 0.7212, 0.5305], ["P", "4e", 0.2074, 0.7055, 0.1898], ["P", "4e", 0.295, 0.2465, 0.4371], ["O", "4e", 0.0506, 0.5941, 0.2178], ["O", "4e", 0.207, 0.6605, 0.1103], ["O", "4e", 0.2127, 0.182, 0.8675], ["O", "4e", 0.2192, 0.1001, 0.997], ["O", "4e", 0.2266, 0.5016, 0.7054], ["O", "4e", 0.2814, 0.5505, 0.9502], ["O", "4e", 0.3294, 0.5375, 0.2293], ["O", "4e", 0.4678, 0.1755, 0.9339]]}}, "notes_on_the_results": {"notes": ["Through its 5 O, Mg1 shares an edge with 1 P, and corners with 2 Mg (Mg–O–Mg 132°) and 3 P. Through its 4 O, Mg2 shares corners with 4 P. Through its 4 O, P1 shares an edge with 1 Mg, and corners with 3 Mg. Through its 4 O, P2 shares corners with 4 Mg. That count leaves out K.", "The relaxed crystal is itself among the listed phases, one from the Materials Project, and the Materials Project or the COD lists a sample in its space group.", "No moments survive from a start with parallel spins.", "The band gap is indirect, from the zone-boundary point k = (0, 0.5, 0) to Γ. The least direct gap lies at Γ. Here k is in the reciprocal axes of the conventional cell."]}, "run_times": {"relaxation_and_ground_state": ["The learned potential PET-MAD, first guess at the structure, which DFT may not use (56 atoms): 18 s on 4 vCPUs (AMD EPYC).", "r²SCAN single point, 2 runs (56 atoms): 15 s (12 k-points, spin-polarised) and 25 s (48 k-points) on 16 vCPUs (AMD EPYC).", "r²SCAN relaxation (56 atoms, 12 k-points, 6 steps): 20 s on 16 vCPUs (AMD EPYC).", "r²SCAN single point with band energies, 2 runs (56 atoms, 12 k-points): 21 s (bands at 25 k-points) and 40 s (bands at 60 k-points) on 16 vCPUs (AMD EPYC).", "Together these used 33 vCPU-minutes."]}}